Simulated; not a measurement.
{"formula": "MnV2SbO8", "space_group": "Cmmm", "property": "phonon spectrum", "method": {"name": "harmonic phonons by finite displacements in r²SCAN+U", "program": "Our DFT code for the forces and phonopy 4.13 for the dynamical matrices, with our own scripts for the force constants, their interpolation and the sums", "known_error": "In our tests of r²SCAN, 11 of 136 crystals with a measured structure had an imaginary mode, and in 7 crystals whose lowest mode was at 20i to 73i cm⁻¹, VASP's lay within 9 cm⁻¹ of it. Those tests had phonopy's usual interpolation, and not this one, which hasn't been tested against measurement. It's least sure for the softest sound waves, which it can make too stiff or too soft, above all in layers, chains or molecules."}, "notes": ["The force constants are from frozen waves at 6 distinct wavevectors, on a superlattice that is at least 8 Å across.", "The LO–TO splitting is from Born charges and ε∞ found by perturbation theory in our DFT code with PBEsol+U, on the crystal as relaxed in PBEsol+U, with a U of 3.9 eV on Mn and 2.4 eV on V, so the longitudinal modes and the highest frequency are less sure than the rest.", "The zone's boundary is listed only where a wave doubles the cell.", "A negative frequency is an imaginary one.", "Wavevectors q are in the reciprocal axes of the conventional cell.", "The values leave out spin–orbit coupling.", "The remaining notes are on the crystal's structure and ground state.", "In our tests on oxides, the gap in r²SCAN with a U missed measured ones by 0.5 eV on average, and was about as often too wide as too narrow.", "r²SCAN+U can choose the wrong magnetic order, or give one to a crystal that really has none."], "caution": "Some of these results are doubtful; see the notes after them.", "values": {"has_imaginary_modes": true, "most_imaginary_frequency_cm-1": -141, "most_imaginary_at": "q = (0, 0, 1/2)", "highest_frequency_cm-1": 794, "optical_frequencies_at_gamma_cm-1": [150, 162, 170, 193, 217, 230, 240, 281, 302, 306, 324, 327, 342, 343, 372, 384, 403, 419, 436, 446, 474, 481, 526, 526, 532, 545, 576, 578, 624, 653, 665, 718, 793], "frequencies_at_zone_boundary_cm-1": {"q = (0, 0, 1/2)": [-141, 100, 108, 139, 141, 194, 194, 241, 247, 289, 304, 309, 311, 327, 328, 328, 329, 339, 383, 409, 426, 438, 439, 446, 507, 532, 546, 547, 566, 599, 629, 632, 649, 666, 746, 794], "q = (1, 0, 1/2)": [-82, 115, 133, 149, 151, 224, 225, 255, 274, 287, 293, 295, 295, 305, 307, 322, 329, 373, 394, 395, 425, 426, 450, 471, 473, 473, 503, 509, 558, 565, 572, 624, 660, 750, 753, 776], "q = (1, 0, 0)": [96, 116, 136, 139, 156, 187, 196, 213, 244, 261, 291, 292, 295, 299, 299, 326, 330, 357, 413, 421, 429, 437, 479, 481, 490, 494, 514, 517, 526, 562, 590, 619, 659, 747, 749, 773], "q = (1/2, 1/2, 0)": [123, 138, 152, 182, 182, 194, 198, 207, 215, 247, 271, 280, 296, 309, 313, 323, 332, 383, 409, 422, 441, 443, 473, 492, 505, 512, 518, 522, 555, 591, 604, 666, 671, 683, 773, 774], "q = (1/2, 1/2, 1/2)": [150, 168, 184, 198, 202, 204, 232, 236, 255, 281, 284, 284, 305, 320, 339, 344, 346, 347, 353, 376, 386, 426, 461, 486, 503, 517, 526, 537, 563, 585, 597, 659, 677, 714, 759, 770]}, "dispersion_cm-1": {"(ζ, 0, 0)": {"ζ = 0": [0, 0, 0, 150, 162, 170, 193, 217, 230, 240, 281, 306, 324, 327, 337, 342, 343, 384, 395, 403, 419, 436, 446, 474, 481, 526, 527, 532, 576, 578, 580, 624, 653, 709, 718, 793], "ζ = 1/2*": [87, 105, 149, 162, 194, 201, 201, 218, 243, 259, 275, 289, 295, 315, 320, 328, 344, 359, 380, 419, 437, 438, 444, 492, 493, 506, 519, 533, 549, 567, 585, 604, 646, 740, 755, 789], "ζ = 1": [96, 116, 136, 139, 156, 187, 196, 213, 244, 261, 291, 292, 295, 299, 299, 326, 330, 357, 413, 421, 429, 437, 479, 481, 490, 494, 514, 517, 526, 562, 590, 619, 659, 747, 749, 773]}, "(0, ζ, 0)": {"ζ = 0": [0, 0, 0, 150, 170, 172, 193, 217, 230, 281, 302, 306, 324, 327, 331, 343, 353, 372, 403, 419, 422, 436, 446, 474, 526, 527, 530, 532, 545, 576, 624, 653, 665, 718, 733, 793], "ζ = 1/2*": [86, 102, 142, 160, 195, 206, 210, 214, 216, 238, 256, 266, 301, 302, 316, 321, 362, 397, 417, 428, 432, 468, 471, 489, 495, 498, 511, 521, 554, 613, 635, 638, 660, 687, 747, 785], "ζ = 1": [96, 116, 136, 139, 156, 187, 196, 213, 244, 261, 291, 292, 295, 299, 299, 326, 330, 357, 413, 421, 429, 437, 479, 481, 490, 494, 514, 517, 526, 562, 590, 619, 659, 747, 749, 773]}, "(0, 0, ζ)": {"ζ = 0": [0, 0, 0, 150, 162, 193, 195, 217, 230, 240, 281, 302, 306, 324, 327, 342, 343, 372, 384, 403, 436, 446, 474, 481, 526, 527, 530, 545, 573, 578, 624, 628, 653, 665, 731, 793], "ζ = 1/4*": [-59, 63, 97, 117, 165, 167, 168, 228, 265, 276, 286, 301, 309, 311, 316, 355, 363, 365, 373, 380, 432, 441, 462, 467, 513, 531, 535, 546, 573, 589, 626, 632, 649, 666, 739, 794], "ζ = 1/2": [-141, 100, 108, 139, 141, 194, 194, 241, 247, 289, 304, 309, 311, 327, 328, 328, 329, 339, 383, 409, 426, 438, 439, 446, 507, 532, 546, 547, 566, 599, 629, 632, 649, 666, 746, 794]}}, "density_of_states": {"bin_width_cm-1": 40, "percent_of_modes": [0, 1, 2, 6, 7, 7, 7, 10, 9, 5, 6, 6, 8, 6, 4, 4, 4, 1, 4, 3], "percent_imaginary": 0.1}, "mean_frequency_cm-1": null, "zero_point_energy_meV_per_atom": null, "vibrational_entropy_J_per_K_mol_atoms": null, "isochoric_heat_capacity_J_per_K_mol_atoms": null}, "structure": {"cell": {"a": 6.335, "b": 6.369, "c": 6.142}, "sites": [["Mn", "2a", 0, 0, 0], ["V", "4l", 0, 0.5, 0.2427], ["Sb", "2d", 0, 0, 0.5], ["O", "4g", 0.3055, 0, 0], ["O", "4h", 0.3073, 0, 0.5], ["O", "8n", 0, 0.205, 0.2558]], "relaxed_in": "r²SCAN+U (U = 1.7 eV on Mn and 1 eV on V)", "starting_structure": "a calculated one from the Alexandria database"}, "ground_state": {"method": "r²SCAN+U", "program": "our DFT code", "energy_above_hull_meV_per_atom": 22, "magnetic_order": "ferromagnetic"}, "notes_on_the_results": {"notes": ["For the interpolation, each force constant, apart from the dipoles' part, which is summed by Ewald's method, is shared among its pair's periodic images, with weights that fall as the seventh power of their distance, and the shares are then adjusted to meet Born and Huang's conditions of rotational invariance and zero stress. That leaves the modes at the superlattice's own wavevectors as they were calculated.", "There are imaginary modes at 2 of the 6 wavevectors that were calculated. The lowest calculated mode is 141i cm⁻¹ at q = (0, 0, 1/2). It has 94% of its kinetic energy on O, and moves the atoms mostly along b. O moves furthest. So the crystal would distort at 0 K, unless zero-point motion prevents it. Heat can make such a structure stable, which harmonic phonons can't show.", "The optical frequencies at Γ are without the shift of the longitudinal modes, which takes none above the highest.", "The sums over the modes don't count as values, since they need every mode to be real. With every imaginary mode, which is 0.1% of all, taken as a real one of the same size, the sums over the zone give a mean frequency of 399 cm⁻¹, a zero-point energy of 74.1 meV per atom, and at 298 K an entropy of 15.6 and a heat capacity of 18.2 J/(K·mol of atoms).", "The forces are those of its calculated ferromagnetic order at 0 K.", "The dispersion's lines are in the reciprocal axes of the conventional cell, and run from Γ up to the wave that doubles the primitive cell. A point with * is interpolated, which is least sure for the lowest branches, and can make a real mode imaginary, or an imaginary one real. At ζ = 0 the longitudinal modes have their shift for that direction. On a superlattice under 10 Å across, a low mode with * can be off by half or more, as one was in our test of HfVGe.", "The remaining notes are on the crystal's structure and ground state.", "The gap depends on the magnetic order: on the k-points of the final runs in r²SCAN+U, an order with opposed spins at +6.7 meV per Mn or V atom has a gap about 0.5 eV wider than the given order's."]}, "run_times": {"this_property": ["Our DFT code, r²SCAN+U single point, 55 runs (spin-polarised): from 12 s (12 atoms, 512 k-points) to 3.5 min (24 atoms, 256 k-points) on 16 vCPUs, summing to 80 min.", "Our DFT code, PBEsol+U single point, 6 runs (12 atoms, spin-polarised): from 7 s (36 k-points, light settings) to 28 s (300 k-points) on 4 vCPUs (Intel Xeon), summing to 87 s.", "Our DFT code, PBEsol+U search for the lowest filling of the orbitals, 2 runs (12 atoms, 32 k-points, spin-polarised, light settings): 9 to 21 s each on 4 vCPUs (Intel Xeon).", "Our DFT code, PBEsol+U relaxation (12 atoms, 150 k-points, spin-polarised, 6 steps): 14 s on 16 vCPUs (Intel Xeon).", "Our DFT code, PBEsol+U single point with band energies (12 atoms, 300 k-points, bands at 156 k-points, spin-polarised): 9 s on 16 vCPUs (AMD EPYC).", "Our DFT code, PBEsol+U single point with band energies (12 atoms, 300 k-points, bands at 16 k-points, spin-polarised): 27 s on 4 vCPUs (Intel Xeon).", "Our DFT code, PBEsol+U DFPT permittivity and Born charges with their ground state (12 atoms, 192 k-points, 567-point k-mesh for the density and further k-points of its own for the field's response, spin-polarised): 64 s on 16 vCPUs (AMD EPYC).", "phonopy, phonon spectrum and thermal properties from given force constants (12 atoms): 3 s on 4 vCPUs (AMD EPYC).", "phonopy, phonon spectrum and thermal properties from given force constants (12 atoms): 22 s on 1 vCPU (Intel Xeon).", "phonopy, phonon density of states from given force constants (12 atoms): 7 s on 1 vCPU (Intel Xeon).", "phonopy, phonon dispersion from given force constants (12 atoms): 1 s on 1 vCPU (Intel Xeon).", "Together these used 22 vCPU-hours."]}}